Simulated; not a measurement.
{"film": "amorphous In–Sn–Zn oxide (In:Sn:Zn = 1:1:1)", "defect": "one added H", "series": "Added H atoms in amorphous In–Sn–Zn oxide (In:Sn:Zn = 1:1:1), from site to site", "method": "Plane-wave PAW DFT in our DFT code, at the one k-point (¼, ¼, ¼) and at the film's own fixed lattice. r²SCAN found the structures, with the middle of a smooth cutoff at 330 eV in the searches and then at 540 eV. HSE06, DD-PBE0 and HISS are single points at those structures, at 510 eV. DD-PBE0 has 1/ε∞ = 0.256 of exact exchange, by the film's calculated ε∞, and HISS is a double range-separated hybrid. An even number of electrons was relaxed without spin, and then tested for a lower magnetic state in r²SCAN, but in the hybrids only at saddles with a narrow gap. \"HSE06, relaxed\" is no single point, but has each structure converged again in HSE06. At each charge DFT relaxed starting structures about the site, and for a full shell that stayed there a learned potential proposed more. The lowest form at the site was taken, which needn't be the lowest in the cell. Where hops were searched, it then settled, step by step, into any lower minimum that it reaches with its electrons kept, either over less than 0.2 eV or, if that minimum is no hop away, by a way no higher than its lowest hop. Values are for the settled form unless they say otherwise. H was searched throughout one sphere, of radius 3.5 Å about an O, so its forms lie at different places. At +1 it's a hydroxyl. At −1 it was searched as H⁻ on metal, and separately as a hydroxyl beside two electrons that metals trap within 4.2 Å of the H, and a level takes the lower of those in each method unless it says otherwise. That second search mostly began by drawing two metals together as the O between them made way, or by making room for a lone pair on any Sn, Sb or Ge. It had no learned potential, hops or settling, so how fast its form arises is unknown, and charge 0 wasn't started from it. A formation energy has the Fermi level at the conduction edge, counts O from ½O₂ and H from ½H₂ at rest, and has Kumagai and Oba's correction for a charge's images. A level (q/q′) is the Fermi level at which those charges tie. Levels are counted from the same method's conduction edge in the perfect cell, with its atoms at rest, so a negative one is in the gap and a positive one in the band. That edge is at Γ, from a 2×2×2 mesh. Electrons that spread over more than a quarter of the atoms are the band's, and give no value. Atoms' shares and charges, lengths and harmonic wavenumbers are r²SCAN's. A free energy adds the ideal gas and three modes for each atom that comes or goes, and no other change in the film's vibrations or edges. To see whether the glass itself had relaxed, each full shell's form was undone, with any missing O put back in the best of up to 25 holes. A form one hop away wasn't, and may include such a gain. It's the end of one of the lowest few hops, and others may end lower. A metal counts as bonded to O and to H within 2.65 and 2.45 Å for In, 2.6 and 2.35 Å for Sn and 2.5 and 2.25 Å for Zn. A bond to O is broken or made if it passes that by 0.15 Å on both sides. Coordinates are in Å from the O, the vacant site, the H or the middle of two H.", "film's_making": "The film is modelled by 6 cubic and periodic cells of 150 atoms, with no surface and no hydrogen of their own. They're fully oxidised (In at +3, Sn at +4, Zn at +2), so no cation dopes them, and they have no carriers. A learned potential cooled each from a melt, at 30 K/ps from 1,900 to 700 K, at no pressure. Its cations began mixed at random, and cells so small can't show whether they would separate. 1 more of this film's cells was dropped for beginning to crystallise. r²SCAN relaxed the cells to zero pressure, though a cube keeps a shear stress, mostly of 1 to 2 GPa, and aged them: it put a vacancy (neutral, and +2) or a proton at each O, or a hydride beside each metal atom, relaxed, undid that and relaxed again, and kept forms that were over 0.04 eV lower with no O–O or metal–metal bond. A wider search can still find lower ones. A sputtered or ALD film isn't made so, and its structure may differ.", "known_errors": "A random sample of defects was repeated, across some tens of amorphous oxides of In or Sn with various other cations. At the same structures, 34 r²SCAN levels differed in VASP by 0.03 eV, and 70 formation energies by 0.05 (root mean squares; 2 and 4% of the gap). From each method's conduction edge, 136 levels lay on average 0.53 eV higher in r²SCAN than in the RPA with G₀W₀'s edge, and 0.38 higher in HSE06 (20 and 14% of G₀W₀'s gap). DD-PBE0's and HISS's differed from the RPA's by 2 and 4% of it (root mean squares), though their gaps are 19 and 23% wider. None of those was a one-electron level, or that of a hydroxyl's own search. At 16 sites in ten oxides with other cations than In, Ga and Zn, about 50% more starts were added to r²SCAN's search for a hydroxyl at −1. Fourteen kept their energy within 0.05 eV. One came out 0.09 eV higher, and one 0.74 lower, which lowers its level by about a third of r²SCAN's gap. The following tests are of the same methods in amorphous In–Ga–Zn oxides. At 34 sites r²SCAN's search was repeated with twice the effort and another seed. Of their 60 forms, 49 kept their energy within 0.05 eV. Seven came out lower, by up to 0.4 eV (about 30% of r²SCAN's gap), and four higher, by up to 0.75. Forms in five compositions were relaxed again in cells eight times as large, in r²SCAN at the lower cutoff and with no new search. Some bare vacancies then gave their electrons to the band, and fell by 0.4 to 1.5 eV (30% of r²SCAN's gap or more), so the small cell can hold forms that a film wouldn't. They were all three neutral ones whose filled level lay within 0.3 eV of the conduction edge, three of 13 from there to 0.7, and seven of nine at +1 within 0.6, but none of 13 deeper forms. With electrons kept at the defect, 39 levels moved by 0.05 eV (root mean square; 4% of that gap), and 81 formation energies by 0.06, but 20 others, in which more than five atoms move over 0.5 Å, by 0.18 (15%). Those tests were made before the hydroxyl was searched at −1. With about twice the starts its energy stayed within 0.05 eV at 17 of 24 sites, fell at six, by up to 0.3 eV (about 25% of r²SCAN's gap), and rose at one, by 0.4. A site then also starts from the whole cell's other minima, which lowered about one in eight, by a median of 0.3 eV and up to 1.2. Others may be missed by as much. In cells eight times as large, 20 forms with two electrons trapped beside one H were relaxed again too. Five of the nine whose filled level lay over r²SCAN's conduction edge or within 0.3 eV of it gave them to the band, but none of 11 deeper ones. With their electrons kept, their levels moved by 0.05 eV (root mean square; 3% of r²SCAN's gap). With the hydroxyl, 13 r²SCAN levels differed in VASP by 0.02 eV (2% of the gap), and 11 lay on average 0.57 eV over the RPA's, HSE06's 0.36 over, DD-PBE0's 0.04 under and HISS's 0.06 over (19, 12, 1 and 2% of G₀W₀'s gap). The correction for images puts its whole charge at the H, which by a model of two point charges lowers its level by about 0.02 eV.", "lab_check": "Nothing that this method gives for defects in this film has been checked against measurements. Against six measured amorphous oxides with Sn or Mg, HSE06's gaps were on average 31% too narrow, and HISS's and DD-PBE0's 12 and 15% off (root mean squares). What follows is of the same method in oxides of In, Ga and Zn alone. We found no measured thermodynamic level or formation energy of this defect in an amorphous film, so those and their trends with composition are unchecked. r²SCAN and HSE06 make H a shallow donor in crystalline ZnO, In₂O₃ and β-Ga₂O₃, as H or muonium is observed to be, while DD-PBE0 and HISS put its (+1/−1) level 0.3 eV under β-Ga₂O₃'s conduction edge. In dense amorphous InGaZnO₄ each method makes the lowest H⁺ stabler than the lowest H⁻ up to the conduction edge, in all eight cells, and in HSE06 no neutral atom was stable at any of 58 sites, as measured carriers and muons imply. A hydroxyl beside two trapped electrons, which was searched after that check, is stabler than the cell's lowest H⁺ at the edge in one of them in DD-PBE0 and HISS, and in none in r²SCAN or HSE06. With no bar set, H⁻'s filled level there (at the 50 or so sites where it stood out from the valence band) was on average 27% shallower in HSE06 than a measured state that grows with H but may be OH's, and 3 to 6% deeper in HISS and DD-PBE0. Five of hydrogen's harmonic wavenumbers in crystalline ZnO and In₂O₃ were 5.3% from measured ones in r²SCAN (root mean square, with the stretches' anharmonicity taken out), which just misses our bar of 5%. HSE06's gap of amorphous InGaZnO₄ is 21% under measured ones, and DD-PBE0's and HISS's are 8 to 9% over.", "cell": {"atoms": "In20 Sn20 Zn20 O90", "side_Å": 12.37, "film's_density_g/cm³": 6.49}, "site": "cell 1, site 133, an O that was chosen at random, apart from its cell's others", "cell's_gap_eV": {"r²SCAN": 0.94, "HSE06": 1.99, "DD-PBE0": 2.75, "HISS": 2.98, "HSE06, relaxed": 2.05}, "calculated_static_permittivity_in_the_correction": 15.0, "charges": [{"charge": "+1", "starting_structures": "59, of which 16 went to another place or bonding", "hydrogen_is": "a hydroxyl", "hydrogen": [{"nearest_O_Å": 1.001, "next_O_Å": 1.59, "between_those_O_Å": 2.59, "nearest_O's_metals": "Zn at 1.97 Å (4 O), Zn at 2.05 Å (4 O), In at 2.30 Å (7 O)", "Bader_charge_e": 0.61}], "from_the_chosen_site_Å": 2.84, "film's_change": {"furthest_move": "Zn by 0.92 Å", "move_over_0.5_Å": "1 Zn and 1 In", "bonds_broken": "1 In–O and 1 Zn–O", "bonds_made": "1 In–O and 1 Zn–O"}, "atoms_within_3.5_Å_xyz": "H 0.00 0.00 0.00; O 0.03 0.93 -0.36; O -0.03 -1.52 0.47; Zn -1.77 0.71 -1.31; Zn 1.79 0.99 -1.25; In 0.71 -0.70 2.28; O -0.77 0.91 2.31; Zn 1.08 -2.39 -0.94; O -2.84 -0.20 0.07; O 2.26 -0.85 -1.65; In -0.72 2.70 0.93; In -1.95 -2.23 0.83; O -1.19 0.09 -3.03; O -1.62 2.78 -1.03; O 2.73 2.00 0.11", "H's_wavenumbers_cm⁻¹": [2964, 1141, 1082], "formation_energy_eV": {"r²SCAN": -1.04, "HSE06": -0.89, "DD-PBE0": -0.56, "HISS": -0.48, "HSE06, relaxed": -0.84}, "of_which_the_images'_correction_in_r²SCAN_eV": 0.08}, {"charge": "0", "searched_without": "any start from the hydroxyl beside trapped electrons, which with one electron may be a form too, and the lowest", "starting_structures": "2, of which 1 trapped their charge elsewhere in the film and 1 gave electrons to the conduction band", "no_form": "r²SCAN found none here, and the hybrids weren't tried."}, {"charge": "−1", "searched_as": "H⁻ on metal", "starting_structures": "45, of which 9 went to another place or bonding and 15 gave electrons to the conduction band", "hydrogen_is": "H on metal", "hydrogen": [{"nearest_O_Å": 2.339, "its_metals": "Sn at 1.72 Å (5 O), In at 2.40 Å (6 O)", "Bader_charge_e": -0.37}], "from_the_chosen_site_Å": 2.41, "film's_change": {"furthest_move": "O by 1.63 Å", "move_over_0.5_Å": "2 O and 1 In", "bonds_broken": "2 In–O and 1 Sn–O", "bonds_made": "2 In–O, 1 Sn–O and 1 Zn–O"}, "atoms_within_3.5_Å_xyz": "H 0.00 0.00 0.00; Sn -0.60 0.28 1.59; O -1.86 0.37 -1.37; In -0.42 -1.02 -2.13; O 1.47 0.25 2.11; O 1.35 -1.98 -1.11; O -0.76 2.43 1.15; O -1.53 -2.30 -0.85; O -0.91 -1.71 2.17; In -1.52 2.40 -0.89; O -2.68 0.39 1.45; O 0.77 2.75 -1.15; Zn -0.45 -2.99 0.66; O 1.19 0.17 -2.90; O 3.04 0.53 -1.00; Zn 3.05 0.58 0.93; In -3.14 -0.95 -0.13", "H's_wavenumbers_cm⁻¹": [1850, 794, 603], "highest_filled_Kohn–Sham_level_with_over_8%_on_H,_where_near_or_over_the_valence_edge_eV": {"HSE06": -2.16, "DD-PBE0": -2.91, "HISS": -3.03, "HSE06, relaxed": -2.24}, "formation_energy_eV": {"r²SCAN": 1.93, "HSE06": 1.82, "DD-PBE0": 1.48, "HISS": 1.46, "HSE06, relaxed": 1.75}, "of_which_the_images'_correction_in_r²SCAN_eV": 0.09, "to_add_for_a_free_energy_eV": {"for its H, against 0.05 bar of H₂": {"100 °C": 0.32}}}, {"charge": "−1", "searched_as": "a hydroxyl beside two trapped electrons", "starting_structures": "113, of which 16 went to another place or bonding, 83 gave electrons to the conduction band and 4 trapped their charge elsewhere in the film", "hydrogen_is": "a hydroxyl", "hydrogen": [{"nearest_O_Å": 0.981, "next_O_Å": 1.82, "between_those_O_Å": 2.71, "nearest_O's_metals": "Zn at 1.97 Å (4 O), Sn at 2.21 Å (4 O), Zn at 2.42 Å (5 O)", "Bader_charge_e": 0.58}], "trapped_electrons": {"of_the_highest_filled_level": "Sn with 4 O has 20% (and gains 0.74 e), Sn with 5 O has 10% (and gains 0.38 e)", "closest_of_those_metals": "Sn–Sn at 2.77 Å, against 3.09 in the perfect film"}, "from_the_chosen_site_Å": 3.47, "film's_change": {"furthest_move": "O by 1.29 Å", "move_over_0.5_Å": "2 O, 1 Zn and 1 Sn", "bonds_broken": "3 Sn–O and 1 Zn–O", "bonds_made": "2 Zn–O"}, "atoms_within_3.5_Å_xyz": "H 0.00 0.00 0.00; O -0.04 0.92 -0.35; O 0.27 -1.77 -0.32; Zn 1.58 -1.06 1.14; O 0.21 -0.33 2.34; Zn -0.95 1.90 1.09; Sn -1.01 0.25 -2.23; Zn 2.11 0.69 -1.44; O -2.28 -0.91 -1.19; O 2.74 0.48 0.44; O 0.93 -0.31 -2.65; Sn -1.61 -2.69 -0.36; O 0.67 2.40 2.08; Zn 2.20 2.30 0.91; In -1.69 -0.87 2.82; O -2.48 1.20 2.11; In 1.19 -2.48 -2.11", "H's_wavenumbers_cm⁻¹": [3408, 959, 901], "trapped_electrons'_Kohn–Sham_level_eV": {"r²SCAN": -0.43, "HSE06": -1.08, "DD-PBE0": -1.79, "HISS": -1.71, "HSE06, relaxed": -1.14}, "formation_energy_eV": {"r²SCAN": 1.19, "HSE06": 1.02, "DD-PBE0": 0.69, "HISS": 0.77, "HSE06, relaxed": 0.98}, "of_which_the_images'_correction_in_r²SCAN_eV": 0.05, "relaxed_at_+1,_in_r²SCAN_at_the_lower_cutoff": {"over_the_form_given_at_+1_eV": 0.66, "film's_furthest_atom_from_its_first_place_Å": 0.66}}], "level_(+1/−1)_from_the_conduction_edge_eV": {"r²SCAN": 1.11, "HSE06": 0.95, "DD-PBE0": 0.63, "HISS": 0.63, "HSE06, relaxed": 0.91}, "that_level_with_each_form_at_−1_eV": {"searched as H⁻ on metal": {"r²SCAN": 1.48, "HSE06": 1.35, "DD-PBE0": 1.02, "HISS": 0.97, "HSE06, relaxed": 1.29}, "searched as a hydroxyl beside two trapped electrons": {"r²SCAN": 1.11, "HSE06": 0.95, "DD-PBE0": 0.63, "HISS": 0.63, "HSE06, relaxed": 0.91}}, "stable_charge_at_the_conduction_edge,_before_any_hop": {"r²SCAN": "+1", "HSE06": "+1", "DD-PBE0": "+1", "HISS": "+1", "HSE06, relaxed": "+1"}, "those_methods_agree_on_it": true, "notes": ["In the second form at −1, the film doesn't go back once the defect is undone, but in r²SCAN stays 0.16 eV over where it began."], "note_on_the_runs": "A run of rough relaxations has up to four, with the time of all and the steps of the longest.", "run_times": ["rough r²SCAN relaxations of a search, in our DFT code, 63 runs (150 to 151 atoms): 71 to 2,530 s each on 4 vCPUs (AMD EPYC, Intel Xeon).", "relaxations with a learned potential, and not DFT, 2 runs (151 atoms): 7 to 8 s each on one shared H100.", "r²SCAN relaxation and single point, in our DFT code, 6 runs (150 to 151 atoms): 129 to 512 s each on 8 vCPUs (AMD EPYC, Intel Xeon).", "single points in HSE06, DD-PBE0, HISS, with the search for lower states, in our DFT code, 4 runs (150 to 151 atoms): 38 to 53 s each on one H100.", "HSE06 relaxation and single point, in our DFT code, 4 runs (150 to 151 atoms): 21 to 28 s each on one H100.", "r²SCAN force constants by finite differences, in our DFT code, 3 runs (151 atoms): 132 to 1,464 s each on 8 vCPUs (AMD EPYC, Intel Xeon).", "the molecule H₂ in each method, in our DFT code (2 atoms): 73 s on one H200.", "single points in r²SCAN, HSE06, DD-PBE0, HISS, with the search for lower states, in our DFT code (150 atoms): 114 s on one H100.", "single points in HSE06, with the search for lower states, in our DFT code (150 atoms): 37 s on one H100."]}